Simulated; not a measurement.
{"formula": "HfZn2", "space_group": "P6_3/mmc", "property": "electric field gradients and quadrupole couplings", "method": {"name": "r²SCAN", "program": "dft", "known_error": "In our tests on 74 crystals, 83 quadrupole couplings of various elements lay typically 10% from the measured ones, and within 25% four times in five, though small ones can be far off."}, "notes": ["The gradients are for atoms at rest. Vzz is the tensor's principal value of largest size. A coupling is the size of eQVzz/h, for the isotope's tabulated quadrupole moment Q (Stone, IAEA, INDC(NDS)-0833, 2021).", "Spin–orbit coupling is left out, which can move the gradients at and beside Hf. In our tests it moved some heavy elements' by next to nothing, and Bi's in Bi₂Se₃ by over half.", "The remaining notes are on the crystal's structure and ground state.", "A crystal with this formula and space group has been made, but this one began from another, predicted structure, and needn't have the same arrangement of atoms."], "caution": "Some of these results are doubtful; see the notes after them.", "values": {"sites": {"Hf": {"Vzz_1e21_V_per_m2": -27.3, "asymmetry": 0.0, "isotope": "177Hf", "quadrupole_coupling_size_MHz": 2225, "highest_NQR_line_MHz": 477}, "Zn": {"Vzz_1e21_V_per_m2": 3.67, "asymmetry": 0.0, "Vzz_axis": "along c", "isotope": "67Zn", "quadrupole_coupling_size_MHz": 10.8, "highest_NQR_line_MHz": 3.25}}}, "structure": {"cell": {"a": 4.223, "c": 6.431}, "sites": [["Hf", "2b", 0, 0, 0.25], ["Zn", "4f", "1/3", "2/3", 0.0304]], "relaxed_in": "r²SCAN", "starting_structure": "a calculated one from the Alexandria database"}, "ground_state": {"method": "r²SCAN", "program": "dft", "energy_above_hull_meV_per_atom": 0, "magnetic_order": "none"}, "notes_on_the_results": {"notes": ["At Hf, a coarser mesh of k-points may change the gradient by up to a quarter, or by 0.04 × 10²¹ V/m² where it is small."]}, "run_times": {"this_property": ["r²SCAN single point with electric field gradients, 2 runs (6 atoms): 33 s (2,250 k-points) and 46 s (4,693 k-points) on 4 vCPUs (Intel Xeon)."]}}